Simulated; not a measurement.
{"formula": "Pt9Al2Sb", "space_group": "P4/mmm", "property": "optical response and colour of a metal", "method": {"name": "r²SCAN", "program": "dft", "known_error": "In our tests on 21 metals, its reflectance near 633 nm missed the measured one by 4 percentage points in the median, but by 19 to 28 in copper, TiN and AuAl₂, and in an earlier test by 38 in VN."}, "notes": ["The spectrum is that of independent particles, without local fields or spin–orbit coupling. The free electrons' damping isn't calculated, but taken as 0.1 eV. The transitions between bands are smeared by 0.1 eV, and their lifetimes, which would smooth peaks and dips, are left out.", "A reflectance is a flat surface's at normal incidence, and the colour is that of its mirror reflection in daylight. They and ε are means over polarisations. The film is free-standing and has that mean ε, and the sunlight is AM1.5G. The sphere is far smaller than the wavelength, and a value for a range is a mean over photon energy.", "The lowest plasmon is taken as the first energy at which ε₁ rises through zero with an ε₂ under 2, or under 5 if that zero is sharp. The strongest peak of energy loss can lie far higher. Over 8 eV ε₁ often grazes zero, so the plasmon can be many eV wide, and another zero could have counted. Its energy hasn't been tested against measurement."], "values": {"unscreened_plasma_energy_of_free_electrons_eV": 2.4, "least_unscreened_plasma_energy_over_polarisations_eV": 2.02, "polarisation_of_plasmon_and_onset": "across c", "lowest_plasmon_eV": 18.53, "interband_onset_eV": null, "reflectance_percent": {"450 nm": 61, "550 nm": 63, "633 nm": 61, "650 nm": 61}, "permittivity_at_633_nm": {"ε1": 13, "ε2": 41}, "interband_ε2": {"0.5 eV": 25, "0.75 eV": 20, "1 eV": 23, "1.25 eV": 29, "1.5 eV": 38, "2 eV": 40, "3 eV": 20, "5 eV": 7.9}, "colour_CIELAB": {"L*": 83, "a*": -2, "b*": 1, "C*": 2}, "sunlight_absorbed_by_an_opaque_piece_percent": 41, "daylight_through_a_10_nm_film_percent": 10, "width_of_hyperbolic_range_eV": 0.0, "absorption_of_a_small_sphere_in_water_um2_per_um3": {"400 to 700 nm": 9.0, "700 to 1350 nm": 2.2}, "mean_interband_ε2_from_800_to_2500_nm": 26}, "structure": {"cell": {"a": 3.939, "c": 11.865}, "sites": [["Pt", "1a", 0, 0, 0], ["Pt", "2e", 0, 0.5, 0.5], ["Pt", "2g", 0, 0, 0.3379], ["Pt", "4i", 0, 0.5, 0.1774], ["Al", "2h", 0.5, 0.5, 0.3426], ["Sb", "1c", 0.5, 0.5, 0]], "relaxed_in": "r²SCAN", "starting_structure": "a calculated one from the Alexandria database"}, "ground_state": {"method": "r²SCAN", "program": "dft", "energy_above_hull_meV_per_atom": 28, "magnetic_order": "none"}, "notes_on_the_results": {"notes": ["The free electrons' plasma energy is 2.40 eV (2.6 across c and 2.0 along c). The plasmon is given for light polarised across c, where the crystal conducts best. That polarisation's ε₁ first rises through zero at 0.38 eV, but with an ε₂ of 32 that is too damped to count as a plasmon. The lowest zero that is sharp, or has little loss, is the plasmon at 18.53 eV.", "Up to 8 eV, the mean ε₂ of the transitions between bands has a local peak of 40 at 2.0 eV. For light polarised across c, the ε₂ of the transitions between bands is already over 1 at 0.3 eV, the lowest energy that is looked at, so no onset is given. A clear window, in which it stays under 1 just above the plasmon, is looked for only where the plasmon lies under 5 eV.", "At 633 nm, depending on the polarisation, it reflects 60% across c and 63% along c, a contrast of 2 points by the unrounded values.", "The absorption of a small sphere of it in water has no strong, clear peak between 0.5 and 5 eV, but rises to 63 μm² per μm³ by 5 eV. The sphere's plasmon needs ε₁ near −3.5 and a small ε₂.", "From 6.56 eV to 6.98 eV, ε₁ is negative for one polarisation and positive for another, and that is the widest of several such stretches. But to count as hyperbolic it has to be larger in size than ε₂ in both, and no such range is 0.05 eV wide. Within that stretch it comes nearest at 6.76 eV, where ε is 0.34 + 7.2i across c and −0.31 + 6.8i along c."]}, "run_times": {"this_property": ["r²SCAN single point with independent-particle optics (12 atoms, 324 k-points, 162-point k-mesh for the optics, 195 bands, k·p interpolation between the k-points): 2.0 min on 4 vCPUs (AMD EPYC)."]}}